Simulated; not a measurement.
{"formula": "KNd(SO4)2", "space_group": "P-1", "property": "electronic permittivity and Born charges", "method": {"name": "HSE06 perturbation theory, with the ions held, on the structure from r²SCAN", "program": "our DFT code", "known_error": "In our tests of HSE06 on 19 crystals without moments, the electronic permittivity was typically 2% from the measured one, and at worst 35% too low, but no tested crystal had 4f in the core."}, "notes": ["The indices and the reflectance, at normal incidence, hold well below the gap and above the vibrations, and the polarisability is by Clausius and Mossotti's relation. A single permittivity is a mean over directions, and the single index and the reflectance follow from the mean electronic permittivity. The principal indices are listed lowest first, and the birefringence is their spread.", "Tensors have x along a and y in the plane of a and b, and a Born tensor is that of the atom at its site's listed position, with a row for each direction of the field. An element's sites are numbered in the structure's order.", "The structure's stability wasn't tested in HSE06.", "The remaining notes are on the crystal's structure and ground state.", "Nd is calculated as trivalent, with its 4f electrons held in the core, so their moment and levels are left out. Its PAW file is pslibrary's, regenerated with an added f projector that was set by agreement with VASP.", "The gap in r²SCAN is usually too narrow, but the 4f levels that are left out, above all Pr's and Tb's, can really lie inside a wide gap, and make the real one narrower still."], "values": {"electronic_permittivity": 2.66, "refractive_index": 1.63, "principal_refractive_indices": [1.585, 1.648, 1.656], "birefringence": 0.071, "reflectance_below_the_gap": 0.057, "electronic_polarisability_Å3_per_formula_unit": 13.5, "electronic_permittivity_tensor": [[2.74, 0.02, 0.02], [0.02, 2.57, -0.09], [0.02, -0.09, 2.66]], "born_charges_e": [{"site": "K", "mean": 1.25, "tensor": [[1.16, -0.01, -0.06], [0, 1.36, 0.11], [-0.05, 0.14, 1.24]]}, {"site": "Nd", "mean": 4.09, "tensor": [[4.37, 0.07, 0.26], [-0.04, 3.77, -0.39], [0.01, -0.55, 4.14]]}, {"site": "S1", "mean": 3.59, "tensor": [[3.96, 0.26, 0.18], [-0.03, 2.96, -0.45], [0.22, -0.59, 3.84]]}, {"site": "S2", "mean": 3.75, "tensor": [[3.99, -0.17, -0.19], [0.36, 3.73, -0.49], [0.25, 0, 3.52]]}, {"site": "O1", "mean": -1.54, "tensor": [[-1.97, 0.37, -0.3], [0.4, -1.31, -0.01], [-0.32, 0.04, -1.34]]}, {"site": "O2", "mean": -1.67, "tensor": [[-1.48, -0.55, -0.02], [-0.62, -2.25, -0.37], [-0.13, -0.56, -1.28]]}, {"site": "O3", "mean": -1.53, "tensor": [[-1.52, 0.03, 0.66], [-0.05, -1.24, -0.15], [0.58, -0.19, -1.83]]}, {"site": "O4", "mean": -1.47, "tensor": [[-1.46, -0.1, -0.38], [-0.03, -1.35, -0.32], [-0.36, -0.31, -1.58]]}, {"site": "O5", "mean": -1.62, "tensor": [[-1.07, -0.02, -0.05], [0, -1.28, 0.84], [-0.03, 0.92, -2.51]]}, {"site": "O6", "mean": -1.58, "tensor": [[-1.08, 0.06, 0.04], [0.03, -2.08, 0.85], [0.02, 0.7, -1.58]]}, {"site": "O7", "mean": -1.68, "tensor": [[-2.57, 0.5, -0.67], [0.36, -1.11, 0.23], [-0.64, 0.19, -1.37]]}, {"site": "O8", "mean": -1.59, "tensor": [[-2.32, -0.44, 0.53], [-0.36, -1.19, 0.15], [0.44, 0.22, -1.27]]}]}, "structure": {"cell": {"a": 5.427, "b": 6.955, "c": 8.447, "alpha": 86.06, "beta": 88.56, "gamma": 88.26}, "sites": [["K", "2i", 0.2487, 0.1512, 0.3131], ["Nd", "2i", 0.185, 0.3187, 0.7961], ["S", "2i", 0.2581, 0.6731, 0.4309], ["S", "2i", 0.2788, 0.8014, 0.954], ["O", "2i", 0.037, 0.8061, 0.4248], ["O", "2i", 0.123, 0.6395, 0.9136], ["O", "2i", 0.164, 0.8783, 0.0978], ["O", "2i", 0.2225, 0.5359, 0.3069], ["O", "2i", 0.2758, 0.5773, 0.5904], ["O", "2i", 0.288, 0.9507, 0.8222], ["O", "2i", 0.4673, 0.2737, 0.0136], ["O", "2i", 0.4828, 0.7848, 0.3927]], "relaxed_in": "r²SCAN", "starting_structure": "a calculated one from the Materials Project"}, "ground_state": {"method": "r²SCAN", "program": "our DFT code", "energy_above_hull_meV_per_atom": 5, "magnetic_order_without_4f_moments": "none"}, "notes_on_the_results": {"notes": ["The remaining notes are on the crystal's structure and ground state.", "The crystal lies 5 meV per atom above another structure of this formula, a measured one (COD 1540153) in space group P2_1/c."]}, "run_times": {"this_property": ["Our DFT code, HSE06 single point (24 atoms, 12 k-points): 77 s on 16 vCPUs (AMD EPYC).", "Our DFT code, HSE06 DFPT permittivity and Born charges with their ground state (24 atoms, 12 k-points): 6.4 min on 16 vCPUs (AMD EPYC).", "Together these used 2.0 vCPU-hours."]}}